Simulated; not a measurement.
{"formula": "Ba3InS4Cl", "space_group": "I4/mcm", "property": "the gap in a hybrid whose exact exchange follows the crystal's screening at every distance", "method": {"name": "a range-separated dielectric-dependent hybrid, starting from the crystal as relaxed in r²SCAN+rVV10", "program": "dft", "run_in": "DD-RSH-CAM with spin–orbit coupling", "in_general": "DD-RSH-CAM (Chen et al., 2018, Phys. Rev. Materials 2, 073803) has full exact exchange at short range, and at long range a share 1/ε∞, by r²SCAN. Elements beyond Ni bring spin–orbit coupling, except beside some lanthanides. Zero-point motion is omitted. On 37 semiconductors without O or Cu, at measured cells, its mean error was 0.16 eV, and plain HSE06's 0.22. Many oxides' gaps are 0.5 to 1 eV too wide. The DFT code gives the permittivity, the screening and the levels. Our own scripts fit the range, and find the band edges, taking levels between the k-mesh's points from a like hybrid of shorter range."}, "structure": {"cell": {"a": 8.335, "c": 14.435}, "sites": [["Ba", "4a", 0, 0, 0.25], ["Ba", "8h", 0.1533, 0.6533, 0], ["In", "4b", 0, 0.5, 0.25], ["S", "16l", 0.1597, 0.6597, 0.3574], ["Cl", "4c", 0, 0, 0]], "relaxed_in": "r²SCAN+rVV10", "starting_structure": "a measured one from the Crystallography Open Database"}, "values": {"band_gap_by_DD-RSH-CAM_in_eV": 4.56, "excess_of_the_least_direct_gap_over_the_band_gap_by_DD-RSH-CAM_in_eV": 0.15, "electronic_permittivity_by_r²SCAN": 4.71, "inverse_range_of_the_screening_in_Å⁻¹": 1.25}, "notes_on_the_results": {"notes": ["The DFT code calculated the crystal as relaxed in r²SCAN+rVV10, with no atom moved, and made its orbitals self-consistent in the dielectric-dependent hybrid DD-RSH-CAM. Here its share of exact exchange falls from 100% at short range to 21.2% at long range, and the rest is PBE's. The share is half way down when two electrons are 0.38 Å apart.", "The share at long range is the inverse of the electronic permittivity, which by perturbation theory in r²SCAN is 4.71, the mean of the principal values 4.61, 4.61 and 4.90.", "The inverse range, μ = 1.25 Å⁻¹, is fitted to the screening, as calculated at 1174 wavevectors in the random-phase approximation on r²SCAN's bands.", "Band gap in DD-RSH-CAM, with spin–orbit coupling: 4.56 eV, indirect, from Γ to the zone-boundary point k = (0, 0, 1). The least direct gap is 4.71 eV, at the zone-boundary point k = (0, 0, 1). Without the coupling the band gap is 4.58 eV. The change that the coupling makes was found on a coarser k-mesh. Here k is in the reciprocal axes of the conventional cell."]}, "run_times": {"this_calculation": ["r²SCAN DFPT permittivity and Born charges with their ground state (18 atoms, 16 k-points, further k-points of its own for the field's response): 18 s on 16 vCPUs (Intel Xeon).", "RPA@r²SCAN dielectric matrix at one q-point with its ground state (18 atoms, 1 k-point, 2,092 empty bands, 100 eV screening cutoff): 70 s on 16 vCPUs (Intel Xeon).", "DD-RSH-CAM single point, 2 runs (18 atoms): 27 s (2×2×2 k-mesh) and 39 s (16 k-points) on 16 vCPUs (AMD EPYC).", "DD-RSH-CAM's screened stand-in single point with band energies, 2 runs (18 atoms): 78 s (2×2×2 k-mesh, bands at 3 k-points) and 4.2 min (16 k-points, bands at 4 k-points) on 16 vCPUs.", "r²SCAN+SOC single point with band energies (18 atoms, 16 k-points, with a search for the band edges over many further k-points): 55 s on 16 vCPUs (Intel Xeon).", "DD-RSH-CAM+SOC single point (18 atoms, 2×2×2 k-mesh): 3.5 min on 16 vCPUs (AMD EPYC).", "Together these used 3.3 vCPU-hours."]}}